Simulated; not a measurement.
{"formula": "Th2IrI2", "space_group": "C2/m", "property": "Bader charges", "method": {"name": "r²SCAN+rVV10, with Bader's analysis of the density", "program": "our DFT code", "known_error": "In our tests on over 100 crystals, our DFT code's and VASP's mean charges of an element differed by 0.01 e in the median, and by about 0.3 e at most, in perchlorates, where our DFT code's match a calculation with all the electrons."}, "notes": ["A Bader charge is not an oxidation state: in a salt it's usually smaller, and in an alloy it also counts how the atoms share the space.", "Our own script averages the atoms' charges, and gives any maximum of the density on a bond between two like atoms of a non-metal or metalloid to those atoms.", "Electrons between the atoms, as in an electride, count as an atom's unless the density has a maximum there.", "The values leave out spin–orbit coupling."], "caution": "The crystal's structure or ground state is in some doubt; see the notes after the results.", "structure": {"cell": {"a": 7.196, "b": 4.213, "c": 12.083, "beta": 113.29}, "sites": [["Th", "4i", 0.2376, 0, 0.8617], ["Ir", "2a", 0, 0, 0], ["I", "4i", 0.5662, 0, 0.3469]], "relaxed_in": "r²SCAN+rVV10", "starting_structure": "a calculated one from the Alexandria database"}, "values": {"mean_charges_e": {"Th": 1.82, "Ir": -2.33, "I": -0.65}, "mean_basin_volumes_Å3": {"Th": 23.6, "Ir": 30.9, "I": 45.0}}, "ground_state": {"method": "r²SCAN+rVV10", "program": "our DFT code", "energy_above_hull_meV_per_atom": 0, "magnetic_order": "none"}, "notes_on_the_results": {"notes": ["The remaining notes are on the crystal's structure and ground state.", "The crystal's relaxation moved far from the starting structure.", "The crystal's structure is within 0.1 Å of space group R-3m.", "Learned potentials relaxed some other structures of this formula and put them higher, and DFT didn't calculate them, so one may still be lower."]}, "run_times": {"this_property": ["Our DFT code, r²SCAN+rVV10 single point with Bader charges (5 atoms, 576 k-points): 8 s on 16 vCPUs (AMD EPYC)."]}}